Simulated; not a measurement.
{"subject": "Diffusion of one Ta adatom on Re(0001)", "series": ["Adatoms on Re(0001), in which the adatom changes", "Ta adatoms on metals' close-packed faces, in which the substrate's metal changes"], "substrate": "The cell has Re₆₄ and one adatom, in 11.01 × 11.01 Å at 60°, and is 22.2 Å high. It was cut from the hcp crystal (a = 2.752 Å in r²SCAN+rVV10, and r²SCAN+rVV10's c/a of 1.618), with close-packed rows along x, and its lowest 32 atoms are held. The clean slab was relaxed in each semilocal method, also from one random shake, which found nothing lower by over 0.02 eV. No other reconstruction was tried, whatever the real face does.", "method": {"r²SCAN+rVV10": "Plane-wave PAW in the DFT code, with a cutoff of 450 eV (the middle of a smooth one), 3 × 3 k-points centred on Γ, Gaussian smearing of 0.15 eV extrapolated to zero, and a dipole correction. Sites and saddles were run without spin, unless a test of each found a lower magnetic state. Each site and saddle is converged to 0.03 eV/Å on DFT's own forces, and each saddle's DFT curvature along its path is negative or nearly zero, unless a doubt says otherwise. Forces had an SCF tolerance of 1e-6 eV an atom, which is looser than the default. Each energy had the default, and the program's search for lower electronic states.", "PBEsol": "Converged in the same way at its own lattice constant (-0.0%), with a cutoff of 420 eV. Its points began at r²SCAN+rVV10's, and it had no search of its own for other sites or paths.", "RPBE": "Converged in the same way at its own lattice constant (+1.2%), with a cutoff of 420 eV. Its points began at r²SCAN+rVV10's, and it had no search of its own for other sites or paths.", "search": "The learned potential PET-MAD-S v1.6.0, corrected to this case's 14 r²SCAN+rVV10 points, proposed the structures. From 6 unlike places it found 2 sites and traced 2 paths between sites, and 4 exchanges with one surface atom, of which DFT followed the lowest if it came within about 0.6 eV of the hops. Every energy here is DFT's, but which sites a saddle joins, and the stability of each point in other directions, rest on that corrected potential. An exchange that DFT didn't follow can still end far below the adatom's lowest site.", "left_out": "The energies have no zero-point or thermal part, and no spin–orbit coupling. The cell is neutral, and the surface has no defects but those named."}, "known_errors": ["Against 87 measured barriers on flat faces, mostly of metals, r²SCAN+rVV10's median error is 26% (0.08 eV), more often too high than too low, which misses our mark of 20%. Between cases that share an adatom or a substrate and differ by over 0.1 eV, it has the right order in 169 of 186 pairs, with a mean error of 47% of the mean difference. The measurements have errors too, and those of different laboratories sometimes differ severalfold. On the 67 that all three have, the median errors are 25% in r²SCAN+rVV10, 26% in PBEsol and 19% in RPBE.", "Against 26 measured adsorption energies of metal atoms, nearly all on metals, r²SCAN+rVV10's median error is 26% (0.53 eV; always guessing the measured median gives 15%), and it binds too strongly in 21. That misses our mark of 10%.", "A harder search from other starts, begun on another potential, was made for 24 random cases of this sort. It changed none of 31 barriers by over 0.03 eV, and 2 more had a value in only one of the searches. Rearranged structures are only met by chance, and it met one over 0.1 eV below the usual search's lowest in 1 of those cases. In one its lowest site was 1.6 eV (20%) higher.", "In 15 random cases on flat metals, two more layers with a finer k-mesh and more vacuum changed barriers by a mean of 0.01 eV (2% of their mean size) and at most 0.03 eV, and adsorption energies by a mean of 0.04 eV (1% or less of their mean size) and at most 0.14 eV. In 1 case the larger cell gave no barrier. In one more the two cells' lowest sites were unlike structures, 2.8 eV apart.", "In 11 random cases on flat metals, a wider cell changed barriers by a mean of 0.01 eV (3% of their mean size) and at most 0.07 eV, and adsorption energies by a mean of 0.04 eV (1% of their mean size) and at most 0.11 eV. In one more the two cells' lowest sites were unlike structures, 1.1 eV apart."], "meanings": "An adsorption energy is from the clean slab and the free atom, and is negative where the atom binds. A barrier for hopping is the highest saddle on the lowest route that was found from the adatom's lowest site to a copy of it, less that site's energy. A structure counts as rearranged, and not as a site, if an atom of the slab has left its place, or if the adatom lies over 2 Å below where it would touch the slab from above (by covalent radii).", "energies_eV": {"barrier for hopping, in the easiest direction": {"r²SCAN+rVV10": 0.235, "PBEsol": 0.24, "RPBE": 0.234}, "adsorption energy": {"r²SCAN+rVV10": -7.287, "PBEsol": -7.852, "RPBE": -6.493}}, "agreement_between_methods": ["The barrier for hopping spans 0.006 eV among these 3 methods, or 3% of their mean size.", "The adsorption energy spans 1.359 eV among these 3 methods, or 19% of their mean size.", "They agree on the sign of each energy that more than one of them gives."], "rates_per_second": {"about": "At 25, 100, 250 and 400 °C, for crossing one copy of that saddle from the site that its barrier counts from, by transition-state theory with no tunnelling or recrossing. The prefactors haven't been checked against measurements, and an error of 0.1 eV in a barrier changes a rate 49-fold at 25 °C and 5.6-fold at 400 °C.", "hopping, in the easiest direction": {"prefactor": "6.2e12, 7.8e12, 1.1e13, 1.4e13 (assumed to be kT/h, so these rates may be tenfold off or more)", "r²SCAN+rVV10": "6.6e8, 5.2e9, 5.9e10, 2.4e11", "PBEsol": "5.5e8, 4.5e9, 5.3e10, 2.2e11", "RPBE": "6.9e8, 5.4e9, 6.1e10, 2.5e11", "fastest_over_slowest": "1.3, 1.2, 1.1, 1.1"}}, "routes_in_r²SCAN+rVV10": {"barrier for hopping, in the easiest direction": "Routes of this height span the whole plane. On the corrected potential one of them has 2 moves, of 1.6 and 1.6 Å, and advances by (2.8, 0.0) Å."}, "sites_and_saddles_in_r²SCAN+rVV10": {"lowest site": {"place": "an fcc hollow (above no atom of the second layer)", "nearest_neighbours_A": "1 Re at 2.48, 2 Re at 2.49", "height_over_the_clean_slab's_outermost_atom_A": 1.92, "most_displaced_atom_of_the_slab": "Re, by 0.11 Å", "adatom's_Bader_charge_e": 0.61, "adatom's_Hirshfeld_moment_muB": 0.0, "change_in_the_work_function_eV": -0.82, "atoms_around_the_adatom_A": "Ta 0.00 0.00 0.00; Re 1.44 0.83 -1.84; Re -1.44 0.83 -1.84; Re 0.00 -1.67 -1.84; Re -2.76 -1.59 -1.90; Re 2.76 -1.59 -1.90; Re 0.00 3.18 -1.90"}, "saddle of the hop": {"energy_over_the_lowest_site_eV": 0.235, "place": "a bridge", "nearest_neighbours_A": "2 Re at 2.40", "height_over_the_clean_slab's_outermost_atom_A": 1.89, "most_displaced_atom_of_the_slab": "Re, by 0.14 Å", "adatom's_Bader_charge_e": 0.6, "adatom's_Hirshfeld_moment_muB": 0.0, "change_in_the_work_function_eV": -0.77, "adatom's_rough_share_of_the_motion_along_the_path": 0.94, "atoms_around_the_adatom_A": "Ta 0.00 0.00 0.00; Re -0.75 -1.31 -1.86; Re 0.76 1.31 -1.86; Re 2.03 -1.17 -1.79; Re -2.04 1.18 -1.77; Re 0.68 -0.39 -3.94; Re 3.44 1.19 -1.89; Re 0.68 -3.57 -1.89; Re -3.47 -1.17 -1.89; Re -0.72 3.59 -1.89"}, "other site 1": {"energy_over_the_lowest_site_eV": 0.004, "place": "an hcp hollow (above an atom of the second layer)", "nearest_neighbours_A": "3 Re at 2.48", "height_over_the_clean_slab's_outermost_atom_A": 1.92, "most_displaced_atom_of_the_slab": "Re, by 0.10 Å", "adatom's_Bader_charge_e": 0.65, "adatom's_Hirshfeld_moment_muB": 0.0, "change_in_the_work_function_eV": -0.76, "atoms_around_the_adatom_A": "Ta 0.00 0.00 0.00; Re -1.44 -0.83 -1.85; Re 1.44 -0.83 -1.85; Re 0.00 1.66 -1.85; Re 0.00 -3.16 -1.91; Re -2.73 1.58 -1.91; Re 2.73 1.58 -1.91; Re 0.00 0.00 -3.96"}}, "clean_surface": {"work_function_eV": {"r²SCAN+rVV10": 5.11, "PBEsol": 5.07, "RPBE": 4.8}, "top_layer's_d_band_centre_from_the_Fermi_level_eV": {"r²SCAN+rVV10": {"Re": -0.39}}}, "free_atom": {"moment_muB": {"r²SCAN+rVV10": 3.0, "PBEsol": 3.0, "RPBE": 3.0}}, "run_times": ["r²SCAN+rVV10 relaxation of a bulk metal in the DFT code (2 atoms): 15 s on 8 vCPUs (AMD EPYC).", "r²SCAN+rVV10 relaxation of a clean slab (64 atoms): 492 s on 16 vCPUs (AMD EPYC).", "search for sites and paths on the learned potential PET-MAD-S v1.6.0 (65 atoms): 193 s on 8 vCPUs (Intel Xeon).", "r²SCAN+rVV10 single points that steer the search in the DFT code, 2 runs (65 atoms): 17 to 18 s each on one H100.", "search for sites and paths on the learned potential PET-MAD-S v1.6.0, corrected to the DFT points so far, 3 runs (65 atoms): 73 to 268 s each on 8 vCPUs (AMD EPYC, Intel Xeon).", "r²SCAN+rVV10 points that settle a minimum, and its search for lower states, in the DFT code, 2 runs (65 atoms): 53 to 59 s each on one H100.", "r²SCAN+rVV10 points that settle a saddle, and its search for lower states, in the DFT code (65 atoms): 48 s on one H100.", "r²SCAN+rVV10 single point of a clean slab, with the search for lower states, in the DFT code (64 atoms): 367 s on 16 vCPUs (AMD EPYC).", "r²SCAN+rVV10 states of a free atom in the DFT code (1 atoms): 49 s on 8 vCPUs (AMD EPYC).", "r²SCAN+rVV10 single points for the adatom's vibrations in the DFT code, 2 runs (65 atoms): 20 to 21 s each on one H100.", "PBEsol relaxation of a bulk metal in the DFT code (2 atoms): 9 s on 8 vCPUs (AMD EPYC).", "PBEsol relaxation of a clean slab, 2 runs (64 atoms): 19 to 189 s each on 16 vCPUs (AMD EPYC).", "PBEsol single point of a clean slab, with the search for lower states, in the DFT code (64 atoms): 184 s on 16 vCPUs (AMD EPYC).", "PBEsol states of a free atom in the DFT code (1 atoms): 16 s on 8 vCPUs (AMD EPYC).", "PBEsol points that settle a minimum, and its search for lower states, in the DFT code, 2 runs (65 atoms): 26 to 30 s each on one H100.", "PBEsol points that settle a saddle, and its search for lower states, in the DFT code (65 atoms): 42 s on one H100.", "RPBE relaxation of a bulk metal in the DFT code (2 atoms): 8 s on 8 vCPUs (AMD EPYC).", "RPBE relaxation of a clean slab, 2 runs (64 atoms): 14 to 177 s each on 16 vCPUs (AMD EPYC).", "RPBE single point of a clean slab, with the search for lower states, in the DFT code (64 atoms): 188 s on 16 vCPUs (AMD EPYC).", "RPBE states of a free atom in the DFT code (1 atoms): 17 s on 8 vCPUs (AMD EPYC).", "RPBE points that settle a minimum, and its search for lower states, in the DFT code, 2 runs (65 atoms): 30 to 32 s each on one H100.", "RPBE points that settle a saddle, and its search for lower states, in the DFT code (65 atoms): 34 s on one H100."]}